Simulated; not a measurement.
{"formula": "VZn3Ga3", "space_group": "R-3m", "property": "relaxed structure and formation energy", "method": {"name": "r²SCAN", "program": "dft", "known_error": "On alloys and other crystals with few anions or none in our tests, it missed measured formation enthalpies by 0.05 eV per atom and volumes by 1.5% on average. Its competing phases and elements may have used any of our builds. Put on one zero, their energies agreed within 0.13 meV per atom in nine of ten, but about one magnetic run in fifty ended in another state."}, "notes": ["A learned potential took the relaxation's first steps, and DFT finished it. No distortion of lower symmetry was looked for, except any that an order of spins or orbitals brings, so the crystal may be unstable against one.", "The hull is built from a list of measured and predicted phases of these elements, in the same method. Most of those were relaxed by a learned potential and then loosely by DFT, which in a few left the potential's cell as it was.", "In our tests the cohesive energies of 22 transition metals missed by 0.4 eV per atom on average, and a compound carries its elements' errors in proportion.", "The states at the Fermi level are averaged over about 0.1 eV.", "The formation energy is relative to bcc V, hcp Zn and α-Ga.", "Our list of phases has no other structure of this formula, so none was compared."], "structure": {"cell": {"a": 5.28, "c": 13.52}, "sites": [["V", "3a", 0, 0, 0], ["Zn", "9d", 0.5, 0, 0.5], ["Ga", "9e", 0.5, 0, 0]], "relaxed_in": "r²SCAN", "before_relaxation": {"source": "a calculated one, made by putting other elements into a structure from the Materials Project or the Crystallography Open Database and relaxing it with the learned potential PET-OMat", "space_group": "R-3m", "cell": {"a": 5.374, "c": 13.681}, "sites": [["V", "3a", 0, 0, 0], ["Zn", "9d", 0.5, 0, 0.5], ["Ga", "9e", 0.5, 0, 0]]}}, "values": {"formation_energy_eV_per_atom": -0.126, "energy_above_hull_meV_per_atom": 26, "cohesive_energy_eV_per_atom": 2.64, "band_gap_eV": 0.0, "states_at_fermi_level_per_eV_per_atom": 0.25, "unenhanced_sommerfeld_coefficient_mJ_per_K2_per_mol_of_atoms": 0.58, "density_g_per_cm3": 6.96, "volume_Å3_per_atom": 15.54, "magnetic_order": "none", "dimensions_of_bonding": 3, "is_polar": false, "nearest_neighbours_Å": {"V–Ga": 2.64, "Zn–Zn": 2.64}, "neighbours": {"V": "6 Ga at 2.64 Å and 6 Zn at 2.72 Å [cuboctahedron]", "Zn": "4 Zn at 2.64 Å, 2 V at 2.72 Å and 4 Ga at 2.72 Å", "Ga": "2 V at 2.64 Å, 4 Ga at 2.64 Å and 4 Zn at 2.72 Å"}, "lowest_mixture_of_other_formulas": [{"formula": "V2Ga5", "space_group": "P4/mbm", "share_of_atoms": 0.5, "formation_energy_eV_per_atom": -0.305, "structure_is_from": "the Materials Project"}, {"formula": "Zn", "share_of_atoms": 0.429}, {"formula": "Ga", "share_of_atoms": 0.071}], "energy_above_that_mixture_meV_per_atom": 26}, "notes_on_the_results": {"notes": ["The relaxed crystal is itself among the listed phases, one built by analogy with a form of NbZn₃Ga₃.", "No lower state came from starting with parallel or opposed spins.", "Its electrons could fill whole bands, but these overlap the next by at least 1.81 eV."]}, "run_times": {"relaxation_and_ground_state": ["r²SCAN single point, 9 runs: from 5 s (7 atoms, 7×7×7 k-mesh, light settings) to 14 s (14 atoms, 200 k-points, spin-polarised, light settings) on 4 vCPUs (AMD EPYC), summing to 81 s.", "r²SCAN single point, 2 runs (14 atoms, spin-polarised, light settings): 11 s (200 k-points) and 12 s (216 k-points) on 16 vCPUs (AMD EPYC).", "r²SCAN relaxation (7 atoms, 7×7×7 k-mesh, 5 steps): 10 s on 4 vCPUs (AMD EPYC).", "r²SCAN relaxation (7 atoms, 1,024 k-points, 4 steps): 9 s on 16 vCPUs (AMD EPYC).", "r²SCAN single point with band energies (7 atoms, 432 k-points, bands at 209 k-points): 19 s on 4 vCPUs (AMD EPYC).", "Together these used 16 vCPU-minutes."]}}